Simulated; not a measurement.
{"formula": "ThC2", "space_group": "C2/c", "property": "relaxed structure and ground state", "method": {"name": "rev-vdW-DF2", "program": "VASP 6.6.1", "in_general": "The crystal is relaxed with density functional theory in VASP, a plane-wave PAW code, using rev-vdW-DF2, a nonlocal van der Waals functional, with spin. DFT starts from a learned potential's guess (PET-MAD or PET-OMat) where that lies near the starting structure, and from the starting structure too where the guess goes far. A few collinear magnetic orders are tried wherever a moment survives, and the relaxation keeps the starting symmetry unless such an order lowers it. All this is at 0 K, for perfectly ordered crystals, without zero-point energy, spin–orbit coupling or a Hubbard U. VASP gives the energies, forces and stresses, and our own optimiser moves the atoms and the cell, with the stress corrected for the finite cutoff."}, "notes": ["Thorium has no stable isotope, so this crystal is radioactive."], "structure": {"cell": {"a": 6.709, "b": 4.243, "c": 6.694, "beta": 103.87}, "sites": [["Th", "4e", 0, 0.2029, 0.25], ["C", "8f", 0.199, 0.3697, 0.9475]], "relaxed_in": "rev-vdW-DF2", "starting_structure": "a calculated one from the Materials Project", "before_relaxation": {"space_group": "C2/c", "cell": {"a": 6.728, "b": 4.269, "c": 6.728, "beta": 103.74}, "sites": [["Th", "4e", 0, 0.2111, 0.25], ["C", "8f", 0.1994, 0.3677, 0.9469]]}}, "values": {"volume_Å3_per_atom": 15.42, "density_g_per_cm3": 9.19, "formation_energy_eV_per_atom": -0.334, "band_gap_eV": 0.0, "magnetic_order": "none"}, "notes_on_the_results": {"notes": ["Relaxed ThC₂: space group C2/c, 6 atoms in the primitive cell, 15.42 Å³ per atom, 9.19 g/cm³", "Neighbours: Th has 10 C at 2.44 to 2.93 Å and 6 Th (2 at 3.76 and 4 at 3.97 Å). C has 1 C at 1.33 Å and 5 Th at 2.44 to 2.93 Å.", "Formation energy: −0.334 eV per atom, from fcc Th (space group Fm-3m) and graphite (space group P6_3/mmc).", "Magnetism: no moments. No lower state came from starting with parallel spins.", "Band gap (rev-vdW-DF2): none, so it is a metal. The density of states at the Fermi level, averaged over about 0.1 eV, is 0.38 per eV per atom."]}, "run_times": {"this_calculation": ["VASP, rev-vdW-DF2 single point, 4 runs (6 atoms): from 25 s (63 k-points, spin-polarised, light settings) to 85 s (500 k-points) on 16 vCPUs (AMD EPYC), summing to 3.4 min.", "The learned potential PET-OMat, finite-difference Hessian to precondition DFT's relaxation, 2 runs (6 atoms): 8 s each on 4 vCPUs (Intel Xeon).", "VASP, rev-vdW-DF2 relaxation, 2 runs (6 atoms): 3.3 min (240 k-points, 5 steps) and 3.6 min (500 k-points, 3 steps) on 16 vCPUs (AMD EPYC).", "VASP, rev-vdW-DF2 single point with band energies (6 atoms, 500 k-points, bands at 356 k-points): 2.0 min on 16 vCPUs (AMD EPYC).", "Together these used 3.3 vCPU-hours."]}}